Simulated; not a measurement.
{"formula": "Li4PbCoO6", "space_group": "C2", "property": "altermagnetism and spin splitting", "method": {"name": "r²SCAN+U (U = 2.3 eV on Co)", "program": "dft", "known_error": "Its classing of a given order agreed with a second analysis for all 137 antiferromagnets in our tests, so it is as sure as the calculated order and structure."}, "notes": ["These values belong to the calculated collinear order, which may well not be the real one, and another order would have others.", "In the calculated order, spins are parallel out to 5.07 Å, and opposed in all of the Co–Co pairs at 5.18 Å and in half at 5.27 Å. The real crystal's pattern can be another.", "The values leave out spin–orbit coupling.", "The remaining notes are on the crystal's structure and ground state.", "In our tests on oxides, the gap in r²SCAN with a U missed measured ones by 0.5 eV on average, and was about as often too wide as too narrow.", "r²SCAN+U can choose the wrong magnetic order, or give one to a crystal that really has none."], "structure": {"cell": {"a": 5.179, "b": 9.178, "c": 5.069, "beta": 108.09}, "sites": [["Li", "2a", 0, 0, 0], ["Li", "2a", 0, 0.2827, 0], ["Li", "2a", 0, 0.6147, 0], ["Li", "2b", 0, 0.4688, 0.5], ["Pb", "2b", 0, 0.8033, 0.5], ["Co", "2b", 0, 0.1335, 0.5], ["O", "4c", 0.2298, 0.1333, 0.2739], ["O", "4c", 0.2164, 0.2793, 0.7316], ["O", "4c", 0.2201, 0.9866, 0.7323]], "relaxed_in": "r²SCAN+U (U = 2.3 eV on Co)", "starting_structure": "a calculated one from the Open Quantum Materials Database"}, "values": {"is_altermagnet": false, "largest_spin_moment_within_a_sphere_μB": 1.06}, "ground_state": {"method": "r²SCAN+U", "program": "dft", "energy_above_hull_meV_per_atom": 30, "magnetic_order": "antiferromagnetic"}, "notes_on_the_results": {"notes": ["It isn't an altermagnet, since a translation takes one spin's atoms to the other's, which makes the two spins' bands the same at every k-point. None of the orders that were searched is one."]}}